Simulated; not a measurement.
{"formula": "ZrCoAs", "space_group": "F-43m", "property": "lattice thermal conductivity", "of": {"temperature_K": 600}, "method": {"name": "the phonons' Boltzmann equation with three-phonon, four-phonon and isotope scattering, and wave-like tunnelling between branches, on forces from r²SCAN", "program": "The DFT code, phono3py 4.13 and FourPhonon 1.3, with our own scripts for the force constants", "known_error": "In our test of r²SCAN near 300 K on 44 crystals that are bonded in three dimensions, it lay typically 13% above single crystals' measured values and 50% above polycrystals', and one in ten was off by a factor of 2."}, "notes": ["The conductivity is a mean over directions, for the perfect lattice as it is at 0 K, whether or not that survives to this temperature.", "The force constants were fitted to the forces in 78 randomly displaced supercells, with Born charges found by perturbation theory with r²SCAN.", "The strongest bonds set the cubic forces' share, which says little of a loosely held atom.", "The carriers' medians are weighted by the heat that each mode carries, and that of the free path needn't be the product of the other two. These medians follow whichever modes still carry the heat, so more scattering can raise them.", "Branches are counted from the lowest at each wavevector.", "The phonons' mesh has 4,913 wavevectors, and a listed mode's share of the heat is that of all its equivalent wavevectors together. The modes nearest Γ also stand for the longer waves that the mesh misses, so their shares, and those of the lowest frequencies, depend on the mesh.", "Tunnelling between branches is in the conductivity, and is left out of the shares of the heat and of the medians.", "The grains' walls are taken to scatter every phonon.", "The crystal is taken as perfectly ordered, and any mixing of its elements on one kind of site, as in a solid solution, would usually lower the conductivity, and greatly if their masses differ widely.", "Wavevectors q are in the reciprocal axes of the conventional cell.", "The remaining notes are on the crystal's structure and ground state.", "The gap in r²SCAN is typically 20 to 30% too narrow, by our tests."], "structure": {"cell": {"a": 5.804}, "sites": [["Zr", "4a", 0, 0, 0], ["Co", "4c", 0.25, 0.25, 0.25], ["As", "4b", 0.5, 0.5, 0.5]], "relaxed_in": "r²SCAN", "starting_structure": "a calculated one from the Alexandria database"}, "values": {"conductivity_W_per_m_K": 11, "isotopically_pure_conductivity_W_per_m_K": 11, "conductivity_in_100_nm_grains_W_per_m_K": 8.6, "frequency_below_which_heat_is_carried_in_100_nm_grains_cm-1": {"50%": 138, "90%": 210}, "percent_of_heat_by_the_lowest_three_branches_in_100_nm_grains": 78, "lattice_thermal_diffusivity_mm2_per_s": 4.3, "isochoric_heat_capacity_MJ_per_m3_K": 2.49, "heat_carriers": {"median_free_path_nm": 18, "median_speed_km_per_s": 3.1, "median_lifetime_ps": 5.6, "percent_of_heat_capacity_that_carries_half_the_heat": 4.5}, "frequency_below_which_heat_is_carried_cm-1": {"50%": 129, "90%": 206}, "percent_of_heat_by_frequency_cm-1": {"0 to 25": 4, "25 to 50": 9, "50 to 75": 11, "75 to 100": 12, "100 to 125": 12, "125 to 150": 14, "150 to 175": 13, "175 to 200": 12, "200 to 225": 7, "225 to 250": 4, "over 250": 2}, "percent_of_heat_by_branch": {"1": 17, "2": 22, "3": 42, "4": 9, "5": 3, "6": 4, "7 to 9": 3}, "modes_that_carry_the_most_heat": [{"branch": 3, "at": "q = (1/17, 1/17, 1/17)", "equivalent_wavevectors": 8, "frequency_cm-1": 35, "speed_km_per_s": 5.9, "lifetime_ps": 34, "percent_of_heat": 2.8}, {"branch": 3, "at": "q = (3/17, 1/17, 1/17)", "equivalent_wavevectors": 24, "frequency_cm-1": 68, "speed_km_per_s": 5.9, "lifetime_ps": 14, "percent_of_heat": 2.5}, {"branch": 3, "at": "q = (2/17, 2/17, 0)", "equivalent_wavevectors": 12, "frequency_cm-1": 57, "speed_km_per_s": 5.8, "lifetime_ps": 17, "percent_of_heat": 1.6}, {"branch": 3, "at": "q = (2/17, 0, 0)", "equivalent_wavevectors": 6, "frequency_cm-1": 42, "speed_km_per_s": 6.1, "lifetime_ps": 23, "percent_of_heat": 1.4}, {"branch": 3, "at": "q = (4/17, 2/17, 0)", "equivalent_wavevectors": 24, "frequency_cm-1": 90, "speed_km_per_s": 5.7, "lifetime_ps": 8.5, "percent_of_heat": 1.3}, {"branch": 3, "at": "q = (3/17, 3/17, 1/17)", "equivalent_wavevectors": 24, "frequency_cm-1": 87, "speed_km_per_s": 5.6, "lifetime_ps": 8.7, "percent_of_heat": 1.3}, {"branch": 3, "at": "q = (5/17, 3/17, 1/17)", "equivalent_wavevectors": 48, "frequency_cm-1": 116, "speed_km_per_s": 5.2, "lifetime_ps": 4.8, "percent_of_heat": 1.2}, {"branch": 2, "at": "q = (1/17, 1/17, 1/17)", "equivalent_wavevectors": 8, "frequency_cm-1": 20, "speed_km_per_s": 3.5, "lifetime_ps": 42, "percent_of_heat": 1.2}], "heat_capacity_weighted_anharmonic_linewidth_percent_of_frequency": 0.97, "cubic_forces_at_classical_thermal_displacements_percent_of_harmonic": 16, "four_phonon_percent_of_heat_carrying_phonons_scattering": 14, "tunnelling_percent_of_conductivity": 1}, "ground_state": {"method": "r²SCAN", "program": "dft", "energy_above_hull_meV_per_atom": 0, "magnetic_order": "none"}, "notes_on_the_results": {"notes": ["The conductivity would be 21% higher without four-phonon scattering, and 4% lower in the relaxation-time approximation.", "Our own correction for the longest sound waves, which phono3py's mesh samples poorly, gives 4% of the conductivity.", "By the fitted force constants, the lowest optical mode at Γ is 218 cm⁻¹, with 64% of its kinetic energy on As and 26% on Co; and the lowest mode of the waves that double the cell, at X, is 131 cm⁻¹, moving the atoms mostly along the wavevector, with 51% of its kinetic energy on As and 49% on Zr. A mode can be low because its atoms are heavy, so these shares needn't show which atom is held most loosely.", "A separate calculation of its harmonic spectrum, by frozen waves, found no imaginary mode at its own wavevectors."]}, "run_times": {"this_property": ["Drawing of randomly displaced supercells: 1 s on 4 vCPUs (Intel Xeon).", "r²SCAN single point, 78 runs: from 15 s (18 atoms, 18 k-points) to 43 s (30 atoms, 18 k-points) on 4 vCPUs (AMD EPYC), summing to 35 min.", "r²SCAN single point, 4 runs (30 atoms): from 20 s to 44 s (both of those: 36 k-points) on 16 vCPUs, summing to 1.9 min.", "r²SCAN DFPT permittivity and Born charges with their ground state (3 atoms, 7×7×7 k-mesh, further k-points of its own for the field's response): 10 s on 4 vCPUs (AMD EPYC).", "phono3py and FourPhonon, phonon Boltzmann transport with three-phonon scattering and randomly sampled four-phonon processes, after a fit of force constants to given forces (3 atoms, 4,913 three-phonon q-points): 72 s on 16 vCPUs (Intel Xeon).", "Together these used 3.1 vCPU-hours."]}}